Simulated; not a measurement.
{"formula": "SiSeS", "space_group": "Ima2", "property": "electronic permittivity and Born charges", "method": {"name": "HSE06 perturbation theory, with the ions held, on the structure from r²SCAN+rVV10", "program": "dft", "known_error": "In our tests of HSE06 on 19 crystals without moments, the electronic permittivity was typically 2% from the measured one, and at worst 35% too low."}, "notes": ["The indices and the reflectance, at normal incidence, hold well below the gap and above the vibrations, and the polarisability is by Clausius and Mossotti's relation. A single permittivity is a mean over directions, and the single index and the reflectance follow from the mean electronic permittivity. The principal indices are listed lowest first, and the birefringence is their spread.", "Tensors have x along a and y in the plane of a and b, and a Born tensor is that of the atom at its site's listed position, with a row for each direction of the field.", "The structure's stability wasn't tested in HSE06.", "The remaining notes are on the crystal's structure and ground state.", "The gap in r²SCAN+rVV10 is typically 20 to 30% too narrow, by our tests."], "structure": {"cell": {"a": 5.67, "b": 9.736, "c": 5.747}, "sites": [["Si", "4a", 0, 0, 0], ["Se", "4b", 0.25, 0.1278, 0.2209], ["S", "4b", 0.25, 0.6118, 0.2947]], "relaxed_in": "r²SCAN+rVV10", "starting_structure": "a calculated one from the Open Quantum Materials Database"}, "values": {"electronic_permittivity": 4.19, "refractive_index": 2.05, "principal_refractive_indices": [1.895, 1.951, 2.274], "birefringence": 0.379, "reflectance_below_the_gap": 0.118, "electronic_polarisability_Å3_per_formula_unit": 9.76, "electronic_permittivity_tensor": [[5.17, 0, 0], [0, 3.81, 0], [0, 0, 3.59]], "born_charges_e": [{"site": "Si", "mean": 2.34, "tensor": [[4.2, 0.16, 0], [0.23, 1.45, 0], [0, 0, 1.37]]}, {"site": "Se", "mean": -1.02, "tensor": [[-1.87, 0, 0], [0, -0.64, -0.28], [0, -0.2, -0.55]]}, {"site": "S", "mean": -1.31, "tensor": [[-2.33, 0, 0], [0, -0.8, 0.46], [0, 0.39, -0.82]]}]}, "ground_state": {"method": "r²SCAN+rVV10", "program": "dft", "energy_above_hull_meV_per_atom": 18, "magnetic_order": "none"}, "run_times": {"this_property": ["HSE06 single point (6 atoms, 3×3×3 k-mesh): 11 s on 16 vCPUs (AMD EPYC).", "HSE06 DFPT permittivity and Born charges with their ground state (6 atoms, 3×3×3 k-mesh, 4×4×4 k-mesh for the field's response in a reduced basis, 8×8×8 k-mesh for the sum of the electric susceptibility, 3×3×3 k-mesh for the exact exchange in that response): 14 min on 16 vCPUs (AMD EPYC).", "Together these used 3.8 vCPU-hours."]}}